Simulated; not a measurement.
{"formula": "Cd5TeSe4", "space_group": "P3m1", "property": "point defect", "of": {"defect": "Se vacancy", "site": ["Se", "1a", 0, 0, 0.1207]}, "method": {"name": "DD-RSH-CAM supercell at one k-point, with the atoms held where r²SCAN+rVV10 left them after a search in PBEsol, and corrected for its size", "program": "VASP 6.6.1, with our DFT code for the band gap and the permittivities, and pydefect 0.10.1 for the correction", "known_error": "Seven anion vacancies' levels were 0.2 eV from measured ones on average."}, "notes": ["The exact exchange is cut off at 8.3 Å, the radius of a sphere of the supercell's volume, but the nearest images lie only 8.7 Å apart. A bond's or an ion's electrons spread over an Å or two, so they partly exchange with their own copies, which lowers the valence band, and can put a level in DD-RSH-CAM too high in the gap by perhaps 0.2 eV.", "The remaining notes are on the crystal's structure and ground state.", "The ground state's band edges weren't searched for again with spin–orbit coupling, so its gap with that may be too wide. The ground state's two gaps alone don't show whether spin–orbit coupling has inverted the bands.", "With spin–orbit coupling a gap in r²SCAN+rVV10 is usually too narrow, unless the bands are inverted, so it needn't be nearer the real one than the gap without."], "caution": "Some of these results are doubtful; see the notes after them.", "structure": {"cell": {"a": 4.374, "c": 35.711}, "sites": [["Cd", "1a", 0, 0, 0], ["Cd", "1a", 0, 0, 0.1949], ["Cd", "1a", 0, 0, 0.3898], ["Cd", "1a", 0, 0, 0.5847], ["Cd", "1a", 0, 0, 0.7922], ["Cd", "1b", "1/3", "2/3", 0.0975], ["Cd", "1b", "1/3", "2/3", 0.2923], ["Cd", "1b", "1/3", "2/3", 0.4872], ["Cd", "1b", "1/3", "2/3", 0.6817], ["Cd", "1b", "1/3", "2/3", 0.8895], ["Te", "1a", 0, 0, 0.7133], ["Te", "1a", 0, 0, 0.921], ["Se", "1a", 0, 0, 0.1207], ["Se", "1a", 0, 0, 0.3155], ["Se", "1a", 0, 0, 0.5104], ["Se", "1b", "1/3", "2/3", 0.0233], ["Se", "1b", "1/3", "2/3", 0.2181], ["Se", "1b", "1/3", "2/3", 0.413], ["Se", "1b", "1/3", "2/3", 0.6078], ["Se", "1b", "1/3", "2/3", 0.8156]], "relaxed_in": "r²SCAN+rVV10", "starting_structure": "a calculated one from the Alexandria database"}, "values": {}, "ground_state": {"method": "r²SCAN+rVV10", "program": "our DFT code", "energy_above_hull_meV_per_atom": 12, "magnetic_order": "none"}, "notes_on_the_results": {"notes": ["Those differ slightly, which adds to the error of any difference between the runs, and can by itself fail a check.", "Charges from +2 to 0 were calculated, in a supercell of 80 atoms whose images lie 8.7 Å apart. There, at one mean-value k-point, away from Γ, VASP relaxed nine defect structures with PBEsol, and then, with r²SCAN+rVV10, the best at each charge that the defect held. A relaxation stops, often at its first step in the second functional, once it is predicted to gain under 4 meV more in the first or 8 meV in the second, and that gain is counted. One that runs out of steps may have up to 50 meV left. The size correction (after Kumagai and Oba) uses a static permittivity taken as 9.4 to 10.3 by axis. In our DFT code's perturbation theory with r²SCAN a polar vibration is too near zero in frequency to fix the permittivity, and that vibration is taken as real and very soft. That functional gives this crystal a direct gap of only 0.48 eV, so the permittivity is a rough one, from a coarse k-mesh that avoids the points of high symmetry. Of three sites it is on the one that is lowest at a charge of +2, by 0.04 and 0.25 eV in PBEsol. Its other charges were started only there, and on another site its levels may differ. Of the eight sites that Se has, only three were calculated.", "VASP then ran DD-RSH-CAM on three of the defect's structures and on the perfect cell, with the atoms held. Those are the states that were stable in r²SCAN or might become so, and the hybrid hasn't tested any other charge. The valence-band top is the perfect cell's highest level, moved by r²SCAN's step from its k-point to the true top, and the gap of 1.3 eV is DD-RSH-CAM's by our DFT code. These values leave out spin–orbit coupling, which narrows the ground state's gap by 0.25 eV. DD-RSH-CAM's share of exact exchange falls from 100% at short range to 15% at long range, which is the inverse of the crystal's electronic permittivity, and is half way between at 0.4 Å.", "Its levels in DD-RSH-CAM aren't settled, since the exact exchange reaches too far for a supercell of this shape.", "Counting from the valence-band top, the study from r²SCAN+rVV10's energies, in HSE06's gap of 0.9 eV, has (+2/0) at 0.19 eV. That puts (+2/0) 0.67 eV below HSE06's conduction-band bottom.", "These further numbers aren't settled. By DD-RSH-CAM's own states, at +2, +1 and 0, (+2/0) lies 0.50 eV below the conduction-band bottom.", "The remaining notes are on the crystal's structure and ground state.", "In r²SCAN+rVV10, a gap as narrow as this crystal's is often half the real one, or less."]}, "run_times": {"this_property": ["Our DFT code, r²SCAN DFPT permittivity and Born charges with their ground state (20 atoms, 144 k-points, further k-points of its own for the field's response): 3.2 min on 16 vCPUs (AMD EPYC).", "Our DFT code, RPA@r²SCAN dielectric matrix at one q-point with its ground state (20 atoms, 4 k-points, 2,468 empty bands, 100 eV screening cutoff): 1.9 min on 16 vCPUs (AMD EPYC).", "Our DFT code, DD-RSH-CAM single point (20 atoms, 36 k-points): 5.8 min on 16 vCPUs (AMD EPYC).", "Our DFT code, r²SCAN single point, 2 runs (20 atoms): 15 s (27 k-points) and 1.8 min (144 k-points) on 4 vCPUs (AMD EPYC).", "Our DFT code, r²SCAN single point with band energies, 2 runs (20 atoms, 49 k-points): 24 s (bands at 6 k-points) and 2.2 min (bands at 37 k-points) on 4 vCPUs.", "Our DFT code, HSE06 single point (20 atoms, 36 k-points): 3.8 min on 16 vCPUs (AMD EPYC).", "Our DFT code, r²SCAN single point with band energies (20 atoms, 49 k-points, bands at 4 k-points): 29 s on 4 vCPUs (Intel Xeon Platinum 8375C).", "Our DFT code, r²SCAN DFPT permittivity and Born charges with their ground state (20 atoms, 25 k-points): 11 min on 16 vCPUs (AMD EPYC).", "Our DFT code, r²SCAN DFPT Γ-point phonons with their ground state (20 atoms, 25 k-points): 1.7 h on 16 vCPUs (AMD EPYC).", "pydefect, finite-size charge corrections, 10 runs: 2 to 5 s each on 4 vCPUs, summing to 25 s.", "Its runs, timed or not, include those on the perfect crystal, and the semilocal search for the defect's structures."]}}